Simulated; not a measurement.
{"formula": "K3PbCe2S6", "space_group": "C2/m", "property": "relaxed structure and formation energy", "method": {"name": "r²SCAN+rVV10", "program": "dft", "known_error": "On compounds with a large volume per atom in our tests, it missed measured formation enthalpies by 0.06 eV per atom and volumes by 1.7% on average. Its competing phases and elements may have used any of our builds. Put on one zero, their energies agreed within 0.13 meV per atom in nine of ten, but about one magnetic run in fifty ended in another state."}, "notes": ["A learned potential took the relaxation's first steps, and DFT finished it. No distortion of lower symmetry was looked for, except any that an order of spins or orbitals brings, so the crystal may be unstable against one.", "The values with spin–orbit coupling rest on a further run, with no atom moved and the spins started along c. All the others leave it out. In our tests on four compounds of Pb, formation energies lay 0.12 eV per atom below measured enthalpies on average without the coupling, and 0.03 below with it.", "The hull is built from a list of measured and predicted phases of these elements, in the same method. Most of those were relaxed by a learned potential and then loosely by DFT, which in a few left the potential's cell as it was.", "Without spin–orbit coupling, which lowers free atoms of Tl, Pb, Bi and Po, the cohesive energy is too high.", "The states at the Fermi level are averaged over about 0.1 eV.", "A label such as K1 counts that element's sites, in the structure's order.", "The formation energy is relative to bcc K, fcc Pb, fcc Ce and orthorhombic S₈.", "Our list of phases has no other structure of this formula, so none was compared.", "r²SCAN leaves the 4f electron of trivalent Ce at the Fermi level, which can make an insulator a metal. A partly filled 4f shell has several states in r²SCAN, and a calculation can end in one that is up to 0.1 eV per atom above the lowest.", "r²SCAN+rVV10 can give a metal moments that are too large, or that the real one lacks, and can choose the wrong order.", "The moment on Ce is the spin alone, without the orbital moment, which opposes the spin and is usually larger."], "caution": "Some of these results are doubtful; see the notes after them.", "structure": {"cell": {"a": 7.264, "b": 12.569, "c": 7.615, "beta": 108.53}, "sites": [["K", "2a", 0, 0, 0], ["K", "4g", 0, 0.3399, 0], ["Pb", "2d", 0, 0.5, 0.5], ["Ce", "4h", 0, 0.1673, 0.5], ["S", "4i", 0.2178, 0, 0.7088], ["S", "8j", 0.2466, 0.3239, 0.7106]], "relaxed_in": "r²SCAN+rVV10", "before_relaxation": {"source": "a calculated one from the Alexandria database", "space_group": "C2/m", "cell": {"a": 7.326, "b": 12.682, "c": 7.719, "beta": 108.49}, "sites": [["K", "2a", 0, 0, 0], ["K", "4g", 0, 0.3393, 0], ["Pb", "2d", 0, 0.5, 0.5], ["Ce", "4h", 0, 0.1672, 0.5], ["S", "4i", 0.2154, 0, 0.7061], ["S", "8j", 0.2462, 0.3231, 0.7069]]}}, "values": {"formation_energy_eV_per_atom": -1.777, "energy_above_hull_meV_per_atom": 0, "cohesive_energy_eV_per_atom": 4.53, "band_gap_eV": 0.0, "states_at_fermi_level_per_eV_per_atom": 0.9, "unenhanced_sommerfeld_coefficient_mJ_per_K2_per_mol_of_atoms": 2.11, "density_g_per_cm3": 4.02, "volume_Å3_per_atom": 27.47, "magnetic_order": "antiferromagnetic", "kind_of_order_is_decided_in_this_method": false, "net_moment_μB_per_formula_unit": 0.0, "formation_energy_with_spin_orbit_eV_per_atom": -1.757, "band_gap_with_spin_orbit_eV": 0.0, "states_at_fermi_level_with_spin_orbit_per_eV_per_atom": 0.9, "dimensions_of_bonding": 3, "is_polar": false, "nearest_neighbours_Å": {"Ce–S": 2.8, "Pb–S": 2.97, "K–S": 3.11}, "neighbours": {"K1": "6 S (2 at 3.11 and 4 at 3.25 Å) [KS₆ octahedron, angles 80 to 100°]", "K2": "6 S (2 at 3.15, 2 at 3.21 and 2 at 3.26 Å) [KS₆ octahedron, angles 79 to 102°]", "Pb": "6 S (2 at 2.97 and 4 at 2.98 Å) [PbS₆ octahedron, angles 84 to 96°]", "Ce": "6 S at 2.80 Å [CeS₆ octahedron, angles 83 to 94°]", "S1": "2 Ce at 2.80 Å, 1 Pb at 2.97 Å and 3 K (1 at 3.11 and 2 at 3.21 Å)", "S2": "2 Ce at 2.80 Å, 1 Pb at 2.98 Å and 3 K (1 at 3.15, 1 at 3.25 and 1 at 3.26 Å)"}, "lowest_mixture_of_other_formulas": [{"formula": "K4PbCe3S8", "space_group": "R-3m", "share_of_atoms": 0.667, "formation_energy_eV_per_atom": -1.867, "structure_is_from": "Alexandria"}, {"formula": "K2PbCeS4", "space_group": "P2/m", "share_of_atoms": 0.333, "formation_energy_eV_per_atom": -1.559, "structure_is_from": "Alexandria"}], "energy_above_that_mixture_meV_per_atom": -13}, "notes_on_the_results": {"notes": ["Through its 6 S, Pb shares edges with 6 Ce. Through its 6 S, Ce shares edges with 3 Pb and 3 Ce. That count leaves out K.", "The relaxed crystal is itself among the listed phases, one from Alexandria.", "The magnetic order is undecided, since the states that were compared may fill their orbitals differently.", "Any gap is under 0.05 eV. Its Fermi level lies less than 0.1 eV above a gap of about 0.9 eV, with 2 electrons between them for every 24 atoms, and less than 0.1 eV below a gap of about 0.6 eV, with 2 holes between them for every 24 atoms."]}, "run_times": {"relaxation_and_ground_state": ["The learned potential PET-MAD, first guess at the structure, which DFT may not use (12 atoms): 17 s on 4 vCPUs (AMD EPYC).", "r²SCAN+rVV10 single point (12 atoms, 30 k-points, spin-polarised): 14 s on 4 vCPUs (AMD EPYC).", "r²SCAN+rVV10 single point, 14 runs (light settings): from 4 s (12 atoms, 96 k-points) to 32 s (24 atoms, 64 k-points, spin-polarised) on 16 vCPUs, summing to 3.0 min.", "r²SCAN+rVV10 relaxation, 4 runs (spin-polarised): from 17 s (12 atoms, 256 k-points, 2 steps) to 83 s (24 atoms, 144 k-points, 4 steps) on 16 vCPUs, summing to 3.5 min.", "r²SCAN+rVV10 single point with band energies (24 atoms, 144 k-points, bands at 229 k-points, spin-polarised): 1.7 min on 16 vCPUs (AMD EPYC).", "r²SCAN+rVV10 single point with density of states (24 atoms, 32 k-points, 256-point k-mesh for the density of states, spin-polarised): 73 s on 16 vCPUs (Intel Xeon).", "r²SCAN+rVV10+SOC single point with density of states (24 atoms, 32 k-points, 256-point k-mesh for the density of states): 6.3 min on 16 vCPUs (Intel Xeon).", "Together these used 4.2 vCPU-hours."]}}